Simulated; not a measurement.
{"formula": "Ag3NSeO3", "space_group": "R3c", "property": "point defect", "of": {"defect": "F on O's site"}, "method": {"name": "r²SCAN supercell at one k-point, searched from several starting structures in PBEsol, relaxed in VASP, given its energies by single points in our DFT code, corrected for its size, and set against HSE06's band edges", "program": "VASP 6.6.1 for the supercells' structures, with our DFT code for their energies, our DFT code for the band edges and the permittivity, and pydefect 0.10.1 for the correction", "known_error": "Twenty donors' levels were 0.15 eV from measured ones on average, but the seven deeper than 0.1 eV were 0.4 off and the worst 1.4; formation energies were 0.5 eV off for Schottky and Frenkel pairs, nearly all in halides, and a like calculation of neutral oxygen vacancies was 0.8 eV off. All those tests but the oxygen vacancies' had VASP's energies for the supercells, and not our DFT code's. The cells weren't relaxed again in our DFT code, which would usually change the energies only slightly."}, "notes": ["Charges from +1 to −1 were calculated, in a supercell of 64 atoms whose images lie 10.5 Å apart. There, at one mean-value k-point, away from Γ, VASP relaxed nine defect structures with PBEsol, and then, with r²SCAN, the best at each charge that the defect held. A relaxation stops, often at its first step in the second functional, once it is predicted to gain under 4 meV more in the first or 8 meV in the second, and that gain is counted. One that runs out of steps may have up to 50 meV left. The size correction (after Kumagai and Oba) uses a static permittivity of 8.1 to 10.6 by axis.", "Only the nearest neighbours are listed, so longer bonds may be left out.", "The remaining notes are on the crystal's structure and ground state.", "r²SCAN puts Cu's and Ag's filled d levels too high, so such a compound's gap is typically 0.8 to 1.5 eV too narrow, and can close."], "caution": "Some of these results are doubtful; see the notes after them.", "values": {"host_band_gap_eV": 1.85, "stable_charges": [0, -1], "further_charges_may_be_stable": true, "transition_levels": [{"charges": "0/-1", "above_valence_band_eV": null, "below_conduction_band_eV": null}], "formation_energy_with_fermi_level_at_valence_band_top_eV": {"0": null, "-1": 1.7}, "formation_energy_with_fermi_level_in_mid_gap_eV": 0.78, "growth_for_these_energies": {"chemical_potentials_from_elements_at_0_K_eV": {"F": -2.54, "O": -0.99}, "in_equilibrium_with": ["the phases into which the crystal would decompose, in its place", "elemental Ag", "solid Ag₂SeO₃ from the Materials Project", "solid Ag₂F from the Materials Project", "solid Ag₂Se from the Materials Project"]}}, "structure": {"cell": {"a": 8.462, "c": 11.555}, "sites": [["Ag", "18b", 0.0609, 0.2614, 0], ["N", "6a", 0, 0, 0.068], ["Se", "6a", 0, 0, 0.2174], ["O", "18b", 0.0733, 0.2086, 0.2726]], "relaxed_in": "r²SCAN", "starting_structure": "a measured one from the Crystallography Open Database"}, "ground_state": {"method": "r²SCAN", "program": "our DFT code", "energy_above_hull_meV_per_atom": 327, "magnetic_order": "none"}, "notes_on_the_results": {"notes": ["Aligned by the mean electrostatic potential, HSE06's valence-band top lies 0.63 eV below r²SCAN's, and its conduction-band bottom 0.30 eV above r²SCAN's, whose gap is 0.93 eV with the supercell's settings. Unless it is said below, a deep level stays put while those edges move, so its depth changes by that edge's shift.", "The formation energies and levels are from single points in our DFT code with r²SCAN, at the same k-point, on the structures that VASP relaxed: the perfect cell's and the defect's at a charge of −1. The elements' energies are our DFT code's too, as the chemical potentials are. The structures, the spins, the orbitals that decide which states count and the band masses are VASP's. So are r²SCAN's own gap and band edges above.", "The level (0/−1) isn't settled: at a charge of 0, no state was found that holds its hole, but with a calculated band mass of 1.6 free-electron masses that would be bound too tightly for a hydrogen-like model. It isn't known whether the defect can turn positive.", "At a charge of −1, it has 3 Ag at 2.11 to 2.53 Å, where O had 1 Se at 1.68 Å and 1 Ag at 2.18 Å (of which 1 Se is now 2.69 Å away), and lies 1.1 Å off the site.", "By these energies the crystal can't form from N₂ and O₂ at 1000 K and 1 bar (−1.03 eV for N and −1.10 eV for O), so, of the growths that its competing phases allow, the one that needs the least of those gases is taken, whether or not it is the best. These energies put the crystal 325 meV per atom above its competing phases of other formulas, so it is taken as level with them, which narrows the chemical potentials' range or fixes them.", "These further numbers aren't settled. With a calculated band mass of 1.6 free-electron masses, a hydrogen-like model would bind the hole at a charge of 0 by roughly 0.28 eV, though it doesn't hold for so tight an orbit.", "By a count of its electrons it could be a donor, but no run at a positive charge gave a state that is counted. r²SCAN's valence band lies above HSE06's, and may cover a donor level. So any level near that band may be wrong, and a positive charge may be stable.", "These numbers aren't settled, and are only for information. With the Fermi level at the valence-band top, the formation energy came out at 1.45 eV or less at a charge of 0. A bound isn't a run's energy, but that of the next charge with a weakly bound carrier added.", "With the Fermi level less than 0.15 eV below the conduction-band bottom its energy is below zero, so it would form until it had pushed the Fermi level back. No growth is in equilibrium with so unstable a crystal. Its own atoms' chemical potentials are on average 0.33 eV higher than those that are used, and one element's may be many times that, which would shift the formation energies, but not the levels. The supercell's shape and volume were held, and the strain around this F reaches its images, so the formation energies may be too high or too low."]}, "run_times": {"this_property": ["Our DFT code, r²SCAN single point, 3 runs: from 12 s (16 atoms, 50 k-points) to 50 s (64 atoms, 1 k-point) on 4 vCPUs, summing to 97 s.", "Our DFT code, HSE06 single point (16 atoms, 80 k-points): 56 s on 16 vCPUs (AMD EPYC).", "Our DFT code, r²SCAN single point with band energies (16 atoms, 108 k-points, bands at 4 k-points): 10 s on 4 vCPUs (AMD EPYC).", "Our DFT code, r²SCAN DFPT Γ-point phonons, permittivity and Born charges with their ground state (16 atoms, 108 k-points, further k-points of its own for the field's response): 1.9 min on 16 vCPUs (AMD EPYC).", "pydefect, finite-size charge corrections, 8 runs: 2 to 3 s each on 4 vCPUs, summing to 21 s.", "Its runs, timed or not, include those on the perfect crystal, and any on an element, but not those behind its hull of competing phases."]}}